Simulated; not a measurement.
{"formula": "CaIr4Ge6", "space_group": "I-42m", "property": "relaxed structure and formation energy", "method": {"name": "r²SCAN", "program": "our DFT code", "known_error": "On alloys and other crystals with few anions or none in our tests, it missed measured formation enthalpies by 0.05 eV per atom and volumes by 1.5% on average. Its competing phases and elements may have used any of our builds. Put on one zero, their energies agreed within 0.13 meV per atom in nine of ten, but about one magnetic run in fifty ended in another state."}, "notes": ["A learned potential took the relaxation's first steps, and DFT finished it. No distortion of lower symmetry was looked for, except any that an order of spins or orbitals brings, so the crystal may be unstable against one.", "The values with spin–orbit coupling rest on a further run, with no atom moved. All the others leave it out. In our tests on six compounds, our DFT code and VASP differed by 0.01 eV per atom on average in the coupling's effect on the formation energy.", "The hull is built from a list of measured and predicted phases of these elements, in the same method. Most of those were relaxed by a learned potential and then loosely by DFT, which in a few left the potential's cell as it was.", "In our tests the cohesive energies of 22 transition metals missed by 0.4 eV per atom on average, and a compound carries its elements' errors in proportion.", "The states at the Fermi level are averaged over about 0.1 eV.", "A label such as Ge1 counts that element's sites, in the structure's order.", "The formation energy is relative to fcc Ca, fcc Ir and diamond Ge.", "Our list of phases has no other structure of this formula, so none was compared."], "values": {"formation_energy_eV_per_atom": -0.493, "energy_above_hull_meV_per_atom": 0, "cohesive_energy_eV_per_atom": 5.39, "band_gap_eV": 0.0, "states_at_fermi_level_per_eV_per_atom": 0.15, "unenhanced_sommerfeld_coefficient_mJ_per_K2_per_mol_of_atoms": 0.36, "density_g_per_cm3": 10.58, "volume_Å3_per_atom": 17.76, "magnetic_order": "none", "formation_energy_with_spin_orbit_eV_per_atom": -0.476, "band_gap_with_spin_orbit_eV": 0.0, "states_at_fermi_level_with_spin_orbit_per_eV_per_atom": 0.15, "dimensions_of_bonding": 3, "is_polar": false, "nearest_neighbours_Å": {"Ir–Ge": 2.4, "Ca–Ir": 3.06}, "neighbours": {"Ca": "4 Ir at 3.06 Å and 12 Ge (4 at 3.13, 4 at 3.30 and 4 at 3.58 Å)", "Ir": "6 Ge at 2.40 to 2.56 Å, 2 Ir at 2.85 Å and 1 Ca at 3.06 Å", "Ge1": "4 Ir at 2.53 Å, 4 Ge at 3.03 Å and 2 Ca at 3.30 Å", "Ge2": "4 Ir (1 at 2.40, 2 at 2.52 and 1 at 2.56 Å), 9 Ge (3 at 3.03 to 3.12 and 6 at 3.59 to 3.66 Å) and 2 Ca at 3.13 and 3.58 Å"}, "lowest_mixture_of_other_formulas": [{"formula": "CaIr3Ge7", "space_group": "R-3c", "share_of_atoms": 0.4, "formation_energy_eV_per_atom": -0.423, "structure_is_by_analogy": true}, {"formula": "Ir4Ge5", "space_group": "P-4c2", "share_of_atoms": 0.327, "formation_energy_eV_per_atom": -0.355, "structure_is_from": "the Materials Project"}, {"formula": "CaIr2Ge2", "space_group": "I4/mmm", "share_of_atoms": 0.273, "formation_energy_eV_per_atom": -0.736, "structure_is_from": "the Materials Project"}], "energy_above_that_mixture_meV_per_atom": -6}, "structure": {"cell": {"a": 6.591, "c": 8.995}, "sites": [["Ca", "2a", 0, 0, 0], ["Ir", "8i", 0.1825, 0.1825, 0.4147], ["Ge", "4c", 0, 0.5, 0], ["Ge", "8i", 0.1673, 0.1673, 0.6985]], "relaxed_in": "r²SCAN", "before_relaxation": {"source": "a calculated one from the Open Quantum Materials Database", "space_group": "I-42m", "cell": {"a": 6.641, "c": 9.084}, "sites": [["Ca", "2a", 0, 0, 0], ["Ir", "8i", 0.1824, 0.1824, 0.4149], ["Ge", "4c", 0, 0.5, 0], ["Ge", "8i", 0.1673, 0.1673, 0.6991]]}}, "notes_on_the_results": {"notes": ["The relaxed crystal is itself among the listed phases, one from OQMD.", "No lower state came from starting with parallel spins."]}, "run_times": {"relaxation_and_ground_state": ["The learned potential PET-MAD, first guess at the structure, which DFT may not use (11 atoms): 12 s on 4 vCPUs (AMD EPYC).", "Our DFT code, r²SCAN single point, 5 runs (11 atoms): from 13 s (192 k-points, light settings) to 32 s (8×8×8 k-mesh) on 4 vCPUs (AMD EPYC), summing to 1.8 min.", "Our DFT code, r²SCAN relaxation (11 atoms, 192 k-points, 6 steps): 13 s on 16 vCPUs (AMD EPYC).", "Our DFT code, r²SCAN single point with band energies (11 atoms, 6×6×6 k-mesh, bands at 106 k-points): 13 s on 16 vCPUs (AMD EPYC).", "Our DFT code, r²SCAN single point with density of states (11 atoms, 5×5×5 k-mesh, 10×10×10 k-mesh for the density of states): 31 s on 4 vCPUs (AMD EPYC).", "Our DFT code, r²SCAN+SOC single point with density of states (11 atoms, 5×5×5 k-mesh, 10×10×10 k-mesh for the density of states): 35 s on 16 vCPUs (AMD EPYC).", "Together these used 26 vCPU-minutes."]}}